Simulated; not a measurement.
{"title": "Later ligand exchange, on amorphous SiO₂ with 4.1 OH per nm²: first Zr(NEtMe)₄ binds at O–H and loses NEtMe as HNEtMe; then the grafted group loses NEtMe as HNEtMe to another O–H; and in this step the grafted group loses NEtMe as HNEtMe to another O–H", "sort": "later ligand exchange", "process": "Steps of this sort occur in a precursor's half-cycle of atomic layer deposition. These molecules and this surface are one of many combinations that were calculated for comparison, and need not be a working process.", "equation": "O–H* + (O)₂Zr(NEtMe)₂* → (O)₃Zr(NEtMe)* + HNEtMe", "notation": "A star marks what is bound to the surface. The atoms before a grafted atom count the surface's hydrogens that its ligands have taken, and it may be bonded to more. NEtMe is ethylmethylamido.", "surface": "amorphous SiO₂ with 4.1 OH per nm², carrying the product of O–H* + Zr(NEtMe)₄ → O–Zr(NEtMe)₃* + HNEtMe, and then of O–H* + O–Zr(NEtMe)₃* → (O)₂Zr(NEtMe)₂* + HNEtMe. Its Zr atom is bonded to two O of the face's own", "molecules": ["Zr(NEtMe)₄, tetrakis(ethylmethylamido)zirconium (TEMAZ)", "HNEtMe, ethylmethylamine"], "series": [{"series": "on several surfaces: first Zr(NEtMe)₄ binds at X–H and loses NEtMe as HNEtMe; then the grafted group loses NEtMe as HNEtMe to another X–H; and in this step the grafted group loses NEtMe as HNEtMe to another X–H", "what_changes": "the surface", "here": "amorphous SiO₂ with 4.1 OH per nm²"}, {"series": "on amorphous SiO₂ with 4.1 OH per nm²: first M(NEtMe)₄ binds at O–H and loses NEtMe as HNEtMe; then the grafted group loses NEtMe as HNEtMe to another O–H; and in this step the grafted group loses NEtMe as HNEtMe to another O–H", "what_changes": "the central atom M", "here": "Zr"}, {"series": "on amorphous SiO₂ with 4.1 OH per nm²: first ZrL₄ binds at O–H and loses L as HL; then the grafted group loses L as HL to another O–H; and in this step the grafted group loses L as HL to another O–H", "what_changes": "the ligand L", "here": "NEtMe"}, {"series": "on amorphous SiO₂ with 4.1 OH per nm²: Zr(NEtMe)₄ loses one NEtMe after another, the first as it arrives from the gas", "what_changes": "the number of ligands already lost", "here": 2}], "method": {"slab": "The slab was cut from a glass that the learned potential PET-MAD-S 1.6 quenched from the melt, and that r²SCAN+rVV10 relaxed to zero stress. Its lower part is held, and the cut bonds there are capped with H or OH. That potential chose which silanols to condense, and annealed the top, and r²SCAN+rVV10 then chose among several forms. This is one patch of 1.5 nm² of one glass, whose sites differ from each other and from other patches'. It has strained small rings, and hollows about 5 Å deep. The first exchange was kept to silanols with another Si's within 3.2 Å, so that a second is in reach. For this record DFT relaxed all but the 34 held atoms of the slab's 124 (ZrSi₂₉C₆H₂₆N₂O₆₀), in a periodic cell of 12.05 by 12.04 Å at 91° (1.45 nm²) that is 27.5 Å high. Any DFT that went into making the slab beforehand, as for its lattice constants, was done in our DFT code, another plane-wave PAW code.", "dft": "Plane-wave PAW DFT in VASP 6.6.1, with a cutoff of 500 eV, the Γ point alone, Gaussian smearing of 0.01 eV and a dipole correction. Each gas is one molecule in a box, at the same cutoff. The PAW datasets are VASP's C_GW_new, H_GW, N_GW_new, O_GW_new, Si and Zr_sv_GW, whose projectors are applied in real space on slabs. Structures were converged on r²SCAN+rVV10's own forces, to 0.03 eV/Å unless a doubt says otherwise, by our optimiser, in which a learned potential only chooses the next point. Each energy is then a single point from a fresh start, with its total moment held at a whole number. Where a closed shell on a slab had orbitals that polarise easily, or a narrow gap, a start with opposed moments was tried too, and a triplet if that won, if the gap was narrow or, in r²SCAN+rVV10, if one atom had filled and empty levels close together. A molecule with a small gap was tried at other total moments. Other methods began from r²SCAN+rVV10's moments, and on a slab kept an open shell's total. The lowest state is given, and that search can miss a lower one. The values in HSE06-D3(BJ), rev-vdW-DF2 and RPBE are such single points on r²SCAN+rVV10's structures, and not those methods' own minima or saddles. RPBE has no dispersion term, so can put a state that dispersion binds, as it does a large adsorbed molecule, far too high. Short launches in RPBE start each run, seed its spins, and print the charges of r²SCAN+rVV10's orbitals, which they then hold still. Their energies and forces, of which VASP can warn, aren't used.", "search": "Paths were searched with the potential PET-MAD (PET-MAD-S 1.6, learned from r²SCAN without spin), with D3(BJ) added. From 8 choices of reacting atoms it relaxed 224 poses with the bonds half made, tried to climb from 32 of them to saddles, and drove the bonds from 20 other starts, and found 38 paths, repeats included. The choices were of these sorts: at an OH bonded to one Si, with that group's own hydrogen; at an OH bonded to one Si, with the proton of a neighbour, an OH bonded to one Si. A second learned potential made 191 further searches for saddles. 6 of the lowest paths were then tried in DFT. The record gives one that runs downhill from the gas if there is one, and otherwise the lowest, preferring those without side reactions. A lower path, or another reaction altogether, may exist.", "clusters": "A value “on a cluster” is the slab's in HSE06-D3(BJ), plus the named method's less HSE06-D3(BJ)'s on C3H20N2O4Si2Zr, which is cut from each structure around the reacting atoms, with H on its 10 cut bonds. A gas is its own cluster. Those runs are PySCF's, all-electron and scalar-relativistic (X2C), with density fitting and no counterpoise correction. The functionals are in x2c-TZVPPall with added diffuse functions, and the VV10 and rVV10 terms are evaluated on densities that were converged without them. Whatever the cluster leaves out, such as most of a molecule's binding by dispersion, stays the hybrid's. As a test of the cut, the change from r²SCAN+rVV10 to HSE06-D3(BJ) in the reaction energy differs by 0.09 eV between cluster and slab, or 34% of that value. In six other cases, ωB97M-V's values on a cluster lay a mean 0.07 eV (6%) from its values on the whole slab in our DFT code, mostly binding more, and 0.19 eV (25%) for one adsorption.", "zero_point_terms": "They are harmonic, from the vibrations of 18 atoms at and around the reacting bonds, with all the others held. Each is for r²SCAN+rVV10's own states, and needn't suit a method whose value is between others. None is given for a value whose free molecule isn't wholly among those atoms. DFT's are from central differences of 0.03 Å, which soften the turning of an X–H, so that a free H₂'s or HF's reads up to about 200i cm⁻¹. "}, "known_errors": ["This sort of step missed our check against measurements. Against 4 measured apparent activation energies, of silanes with silica's OH and of water with Al–CH₃, with zero-point terms added, r²SCAN+rVV10 was off by 0.27 eV on average (31% of their mean size), and too low in 2. On the same structures the error was 0.26 eV (30%) in HSE06-D3(BJ), 0.28 eV (33%) in rev-vdW-DF2, 0.48 eV (56%) in RPBE. Of 5 differences over 0.3 eV between those cases, r²SCAN+rVV10 had the right sign in 3, and was off by 0.45 eV (55%) on average. One reference was measured in supercritical CO₂, and one is our slope through two measured rates. No barrier of a metal precursor, or on a nitride, was checked. As a rough test of energies, one molecule's ligand exchanges in r²SCAN+rVV10 released this share of a whole cycle's measured heat, which includes the film's condensation: 72% for Al₂O₃. These checks, and any counts of repeated searches, are from calculations in our DFT code, another code. On our DFT code's structures for 81 cases, VASP's barriers and energies differed from that code's by a mean 0.016 eV in r²SCAN+rVV10 (1.4% of their mean size), by 0.009 eV or less in HSE06-D3(BJ) and RPBE (under 1%), and by 0.031 eV in rev-vdW-DF2 (3%). In the 38 quickest of 64 cases that were repeated whole, r²SCAN+rVV10's values differed by a median 0.013 eV (1%). But three of those searches ended with another path or site, and had values up to fourfold, or 1.5 eV, apart.", "In 97 random steps of this kind, searched with one potential, a second search with twice the tries found a path more than 0.1 eV lower, or one with no barrier, in 16, where barriers averaged 0.9 eV. Three slower ones hadn't ended, and neither search can find a mechanism that wasn't among its routes.", "In our DFT code, a finer k-mesh moved barriers and reaction energies by under 0.01 eV on average (under 1%), and by 0.17 eV at most.", "Energies are electronic ones, extrapolated to no smearing, with no zero-point, thermal or entropy terms and no spin–orbit coupling. They hold for this slab and coverage, and the slab's size wasn't varied for this case."], "doubts": ["Some of these results are doubtful; see the notes after them."], "reacting_bonds": {"site_and_mechanism": "at an OH bonded to one Si, with the proton of a neighbour, an OH bonded to one Si", "bonds_to_form": ["H98–N103", "Zr100–O95"], "bonds_to_break": ["O97–H98"], "pairs_that_the_search_drew_together": ["H96–O97"], "bonds_free_to_break_or_stay": ["Zr100–N103", "O95–H96"]}, "outcome": "No saddle was found, and the barrier is unknown. The path that ran downhill began 0.32 eV above the surface before the step, and the way there wasn't calculated.", "values": [{"quantity": "barrier", "definition": "No saddle was found, in r²SCAN+rVV10. The other methods didn't test that.", "eV": null}, {"quantity": "reaction energy", "definition": "The energy of the products apart less that of the surface before the step. It's negative where the step releases energy. The surface after was relaxed from this path's end, and may not be in its lowest form.", "eV": {"r²SCAN+rVV10": 0.27, "HSE06-D3(BJ)": 0.41, "rev-vdW-DF2": 0.33, "RPBE": -0.29, "ωB97M-V on a cluster": 0.31}, "agreement": "The slab's 3 methods with dispersion agree on the sign, and span 0.14 eV, or 52% of r²SCAN+rVV10's value. RPBE, without dispersion, has the opposite sign to r²SCAN+rVV10."}, {"quantity": "reaction energy to the lowest product found", "definition": "The same equation's energy, to the lowest product of a separate search over sites and conformers, which a learned potential proposed and DFT relaxed. No path to that product was calculated. This case's series take this value. Its route or site, before it relaxed: at an OH bonded to one Si, with that group's own hydrogen. In it O97 is bonded to Si74 and Zr100; Zr100 is bonded to N115, O99, O92, O97 and O95.", "eV": {"r²SCAN+rVV10": 0.13, "HSE06-D3(BJ)": 0.28, "rev-vdW-DF2": 0.18, "RPBE": -0.48}, "agreement": "The slab's 3 methods with dispersion agree on the sign, and span 0.15 eV, or 115% of r²SCAN+rVV10's value. RPBE, without dispersion, has the opposite sign to r²SCAN+rVV10."}, {"quantity": "reaction energy before anything leaves", "definition": "The energy of the path's end less that of the surface before the step.", "eV": {"r²SCAN+rVV10": -0.66, "HSE06-D3(BJ)": -0.48, "rev-vdW-DF2": -0.52, "RPBE": -0.34, "ωB97M-V on a cluster": -0.63}, "agreement": "The slab's 3 methods with dispersion agree on the sign, and span 0.18 eV, or 27% of r²SCAN+rVV10's value. RPBE, without dispersion, has the same sign as r²SCAN+rVV10.", "zero_point_term_to_add_eV": {"r²SCAN+rVV10": 0.09}}, {"quantity": "desorption energy of what leaves", "definition": "The energy of the products apart less that of the path's end. It includes the surface's relaxation afterwards, and no barrier to it was searched for.", "eV": {"r²SCAN+rVV10": 0.93, "HSE06-D3(BJ)": 0.89, "rev-vdW-DF2": 0.85, "RPBE": 0.05, "ωB97M-V on a cluster": 0.95}, "agreement": "The slab's 3 methods with dispersion agree on the sign, and span 0.08 eV, or 9% of r²SCAN+rVV10's value. RPBE, without dispersion, has the same sign as r²SCAN+rVV10."}], "notes": ["HSE06-D3(BJ)'s exact exchange is on VASP's coarser grid (PRECFOCK = Fast). "], "states": {"about": "All of these are r²SCAN+rVV10's, unless a key names another method. An atom's number is its place in the cell, and a bonded neighbour is any atom within about 1.3 times the sum of the covalent radii, which at a saddle can be a mere contact. Energies count from the surface before the step, with any arriving gas far away. Stiff vibrations are the harmonic ones above 1300 cm⁻¹, of the atoms around the reacting bonds alone. A slab's gap and edges are those of the whole thin slab at its k-points, surface states and underside included, so they aren't the material's own. Where a molecule has no bound empty level, its LUMO is a state of its box. The dipole is the whole cell's, and is positive where its positive end is on top. Bader's charges are from VASP's smooth valence density, in basins that critic2 found, and in tests lay up to 0.23 e from those of our DFT code (about 6% of Si's, and 10% of H's). ", "in_order": [{"state": "the surface before the step", "is": "a minimum", "energy_eV": 0.0, "lengths_Å": {"H98–N103": 4.82, "Zr100–O95": 4.16, "O97–H98": 0.98, "H96–O97": 2.94, "Zr100–N103": 2.0, "O95–H96": 0.97}, "bonded_neighbours_Å": {"O95": "H96 0.97, Si72 1.64", "H96": "O95 0.97", "O97": "H98 0.98, Si74 1.60", "H98": "O97 0.98", "Zr100": "N103 2.00, N115 2.01, O92 2.04, O99 2.07, C102 2.78", "N103": "C104 1.44, C102 1.46, Zr100 2.00"}, "bader_charges_e": {"O95": -1.48, "H96": 0.68, "O97": -1.52, "H98": 0.71, "Zr100": 2.44, "N103": -1.28}, "gap_eV": {"r²SCAN+rVV10": 3.93, "HSE06-D3(BJ)": 4.81}, "band_edges_from_the_vacuum_eV": {"r²SCAN+rVV10": {"highest_filled": -5.57, "lowest_empty": -1.64}, "HSE06-D3(BJ)": {"highest_filled": -6.22, "lowest_empty": -1.41}}, "dipole_e_Å": -0.22}, {"state": "the path's start", "is": "no minimum, but the point from which DFT's free relaxation began, as the potential's search placed it", "energy_eV": 0.32, "lengths_Å": {"H98–N103": 2.03, "Zr100–O95": 3.34, "O97–H98": 0.98, "H96–O97": 1.75, "Zr100–N103": 2.1, "O95–H96": 0.97}}, {"state": "the path's end", "is": "a minimum", "energy_eV": -0.66, "lengths_Å": {"H98–N103": 1.03, "Zr100–O95": 2.21, "O97–H98": 1.93, "H96–O97": 0.99, "Zr100–N103": 2.33, "O95–H96": 1.68}, "bonded_neighbours_Å": {"O95": "Si72 1.62, Zr100 2.21", "H96": "O97 0.99", "O97": "H96 0.99, Si74 1.62", "H98": "N103 1.03", "Zr100": "O99 2.00, O92 2.02, O95 2.21, N115 2.05, N103 2.33", "N103": "H98 1.03, C104 1.48, C102 1.49, Zr100 2.33"}, "bader_charges_e": {"O95": -1.53, "H96": 0.68, "O97": -1.5, "H98": 0.51, "Zr100": 2.55, "N103": -1.25}, "gap_eV": {"r²SCAN+rVV10": 3.89, "HSE06-D3(BJ)": 4.79}, "dipole_e_Å": 0.4}, {"state": "the surface after the step", "is": "a minimum", "lengths_Å": {"Zr100–O95": 2.0, "H96–O97": 0.97, "O95–H96": 2.51}, "stiff_vibrations_per_cm": [3628], "bonded_neighbours_Å": {"O95": "Si72 1.61, Zr100 2.00", "H96": "O97 0.97", "O97": "H96 0.97, Si74 1.61", "Zr100": "N115 2.00, O99 2.00, O95 2.00, O92 2.04"}, "bader_charges_e": {"O95": -1.47, "H96": 0.71, "O97": -1.51, "Zr100": 2.53}, "gap_eV": {"r²SCAN+rVV10": 4.1, "HSE06-D3(BJ)": 5.0}, "band_edges_from_the_vacuum_eV": {"r²SCAN+rVV10": {"highest_filled": -5.87, "lowest_empty": -1.77}, "HSE06-D3(BJ)": {"highest_filled": -6.51, "lowest_empty": -1.51}}, "dipole_e_Å": -0.15}, {"state": "the leaving gas", "is": "a molecule of C₃H₉N", "lengths_Å": {"H98–N103": 1.02}, "bonded_neighbours_Å": {"H98": "N103 1.02", "N103": "H98 1.02, C104 1.45, C102 1.46"}, "bader_charges_e": {"H98": 0.38, "N103": -1.13}, "homo_lumo_gap_eV": {"r²SCAN+rVV10": 5.1, "HSE06-D3(BJ)": 5.58}}]}, "structures": {"about": "Positions in Å of the reacting groups and the atoms that hold them, with the vacuum along +z. The slab is periodic in its plane, so two bonded atoms may be printed a cell apart. The minima and saddles are r²SCAN+rVV10's.", "the path's start": "Si72 8.31 6.26 14.70; Si74 7.35 1.79 14.87; O92 11.10 1.38 15.78; O95 8.50 4.83 15.43; H96 7.74 4.26 15.60; O97 7.29 2.69 16.22; H98 8.10 2.75 16.77; O99 11.43 5.03 15.67; Zr100 11.24 3.25 16.50; C101 10.12 5.24 19.41; C102 9.14 4.47 18.52; N103 9.70 3.26 17.92; C104 9.76 2.14 18.85; H105 10.99 5.57 18.84; H106 10.47 4.64 20.25; H107 9.63 6.13 19.81; H108 8.25 4.20 19.09; H109 8.81 5.13 17.72; H110 10.27 1.29 18.40; H111 8.75 1.81 19.12; H112 10.29 2.39 19.78; N115 13.08 3.06 17.38", "the path's end": "Si72 8.52 5.78 14.66; Si74 7.22 1.91 14.78; O92 10.82 1.53 15.84; O95 9.07 4.36 15.19; H96 7.69 3.67 15.84; O97 7.16 2.87 16.08; H98 8.37 3.02 17.57; O99 11.66 5.15 15.63; Zr100 10.77 3.49 16.31; C101 9.90 5.74 18.76; C102 8.74 4.81 18.45; N103 9.19 3.46 18.02; C104 9.57 2.61 19.16; H105 10.51 5.94 17.87; H106 10.55 5.34 19.54; H107 9.52 6.70 19.10; H108 8.09 4.70 19.32; H109 8.13 5.23 17.64; H110 9.79 1.60 18.80; H111 8.75 2.55 19.89; H112 10.46 3.01 19.64; N115 12.33 3.32 17.63"}, "notes_on_the_results": {"doubts": ["Another proposed path, which might be lower, came to nothing in DFT. A self-consistent calculation didn't converge.", "The step draws O92 and O95, which are to hold Zr100, from 4.7 to 3.4 Å apart. Its energies include any strain of that, and may be far lower at a closer pair."]}, "run_times": ["search for the lowest product with the learned potential PET-MAD and D3(BJ), 3 runs (124 to 150 atoms): 663 to 1,133 s each on 16 vCPUs (AMD EPYC, Intel Xeon).", "first guesses at the step's saddles with the learned potential PET-MAD and D3(BJ), 3 runs (124 to 150 atoms): 691 to 1,043 s each on 16 vCPUs (AMD EPYC, Intel Xeon).", "relaxations with a learned potential, and not DFT, 3 runs (111 to 137 atoms): 13 to 66 s each on one shared H100.", "checks of the proposed structures with the learned potential PET-MAD and D3(BJ), 4 runs (124 to 150 atoms): 80 to 288 s each on 8 vCPUs (AMD EPYC, Intel Xeon).", "search for the step's paths with the learned potential PET-MAD and D3(BJ) (124 atoms): 4,361 s on 16 vCPUs (AMD EPYC).", "searches for saddles and their ends with a learned potential, and not DFT, 3 runs (124 atoms): 16 to 162 s each on one shared H100.", "single points of a molecule or a capped cluster in HSE06-D3(BJ), ωB97M-V, r²SCAN+rVV10, in a triple-zeta basis, in PySCF, 2 runs (32 atoms): 302 to 314 s each on 16 vCPUs (AMD EPYC, Intel Xeon).", "single points of a molecule or a capped cluster in HSE06-D3(BJ), ωB97M-V, r²SCAN+rVV10, in a triple-zeta basis, in PySCF, 2 runs (13 to 19 atoms): 52 to 183 s each on 8 vCPUs (AMD EPYC)."]}